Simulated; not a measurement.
{"formula": "Tl3Sc2UTe6", "space_group": "C2/m", "property": "magnetic ground state among collinear orders", "method": {"name": "r²SCAN+rVV10", "program": "dft", "known_error": "On compounds of Ce, Yb and the actinides in our tests, it told rightly whether a magnet has a net moment or is an antiferromagnet in 29 of 41, and gave moments to 30 of 43 that have no magnetic order. Its competing phases and elements may have used any of our builds. Put on one zero, their energies agreed within 0.13 meV per atom in nine of ten, but about one magnetic run in fifty ended in another state."}, "notes": ["The moments are spins alone, and a site's is that within a sphere whose radius is about 0.4 of its atom's shortest bond.", "The values with spin–orbit coupling rest on a further run, with no atom moved and the spins started along c. All the others leave it out. A small change in an actinide's spin doesn't show that the coupling matters little.", "A partly filled 5f shell has several states in r²SCAN, and a calculation can end in one that is up to 0.1 eV per atom above the lowest, with another gap and another ranking of the magnetic orders.", "The moments on uranium are the spins alone, without the orbital moment, which opposes the spin and is usually as large or larger. The real moments on uranium, and their order, may be quite different, or they may vanish.", "With moments on an open 5f shell, the gap in r²SCAN+rVV10 was typically one to two thirds of HSE06's in our tests, both without spin–orbit coupling, which may narrow them.", "With spin–orbit coupling a gap in r²SCAN+rVV10 is usually too narrow, so it needn't be nearer the real one than the gap without."], "caution": "Some of these results are doubtful; see the notes after them.", "structure": {"cell": {"a": 7.5, "b": 12.96, "c": 8.446, "beta": 107.2}, "sites": [["Tl", "2a", 0, 0, 0], ["Tl", "4g", 0, 0.3406, 0], ["Sc", "4h", 0, 0.1677, 0.5], ["U", "2d", 0, 0.5, 0.5], ["Te", "4i", 0.2166, 0, 0.7058], ["Te", "8j", 0.2464, 0.3244, 0.7119]], "relaxed_in": "r²SCAN+rVV10", "starting_structure": "a calculated one from the Alexandria database"}, "values": {"magnetic_order": "antiferromagnetic", "kind_of_order_is_decided_in_this_method": true, "net_moment_μB_per_formula_unit": 0.0, "site_moments_μB": {"U": [2.7, -2.7]}, "with_spin_orbit": {"sizes_of_spin_moments_μB": {"U": 2.55}}, "without_it_on_the_same_k_points": {"sizes_of_spin_moments_μB": {"U": 2.71}}, "list_of_orders": [{"order": "the ground state's order (spins opposed in half of the U–U pairs at 7.49 Å and none at 8.45 Å)", "energy_meV_per_magnetic_atom": -15.5}, {"order": "spins opposed in half of the U–U pairs at 7.49 Å and all at 8.45 Å", "energy_meV_per_magnetic_atom": -14.8}, {"order": "spins opposed in all of the U–U pairs at 7.49 Å and all at 8.45 Å", "energy_meV_per_magnetic_atom": -0.2}, {"order": "spins opposed in none of the U–U pairs at 7.49 Å and all at 8.45 Å", "energy_meV_per_magnetic_atom": 0.0}, {"order": "parallel spins", "energy_meV_per_magnetic_atom": 0}]}, "ground_state": {"method": "r²SCAN+rVV10", "program": "dft", "energy_above_hull_meV_per_atom": 10}, "notes_on_the_results": {"notes": ["By their coarse meshes of k-points, the list's energies can be several meV off.", "Spins are opposed in 2/3 of the U–U pairs at 7.49 Å and in none at 8.45 Å. The spins form alternating (110) layers, 6.3 Å apart. With its spins parallel, the net moment is 3.00 μB per formula unit, which counts the spin outside the spheres too.", "This is the lowest state found from seven collinear starts. The list's distances and energies, per U, are from rougher runs with fewer k-points, on the structure relaxed from parallel spins. With the two compared states relaxed and with the full k-points, this state lies 11.8 meV per U below parallel spins. The list leaves out further states, from +0.5 up.", "The ground state's band edges weren't searched for again with spin–orbit coupling, so its gap with that may be too wide."]}}